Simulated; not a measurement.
{"formula": "AgV4O10", "space_group": "P1", "property": "a calculation that gave no result", "of": {"calculation": "a search for hops in a learned potential", "settings": {"ion": "Ag", "by": "interstitial"}}, "method": {"name": "a search for hops in a learned potential, for the crystal as relaxed in r²SCAN+U (U = 1 eV on V)", "program": "UPET 0.3.1, and the DFT code"}, "notes": ["The remaining notes are on the crystal's structure and ground state.", "r²SCAN+U can choose the wrong magnetic order, or give one to a crystal that really has none.", "A U can give moments to a compound with one d electron that really has none, as it does the metal SrVO₃, and VO₂, whose ions really pair.", "With a U, an order of the d orbitals can distort a crystal far more than it really does."], "caution": "The crystal's structure or ground state is in some doubt; see the notes after the results.", "structure": {"cell": {"a": 6.078, "b": 7.241, "c": 9.528, "alpha": 69.32, "beta": 85.13, "gamma": 73.01}, "sites": [["Ag", "1a", 0, 0, 0], ["Ag", "1a", 0.0089, 0.491, 0.0026], ["V", "1a", 0.2689, 0.8458, 0.691], ["V", "1a", 0.2707, 0.3428, 0.6952], ["V", "1a", 0.3409, 0.7391, 0.3488], ["V", "1a", 0.3418, 0.2411, 0.3452], ["V", "1a", 0.6859, 0.9943, 0.691], ["V", "1a", 0.6874, 0.4919, 0.694], ["V", "1a", 0.9315, 0.0882, 0.3527], ["V", "1a", 0.9318, 0.5864, 0.3536], ["O", "1a", 0.0037, 0.8034, 0.3826], ["O", "1a", 0.0059, 0.3083, 0.3836], ["O", "1a", 0.2245, 0.2654, 0.873], ["O", "1a", 0.2273, 0.7765, 0.8682], ["O", "1a", 0.2797, 0.4842, 0.4034], ["O", "1a", 0.282, 0.9739, 0.3989], ["O", "1a", 0.3351, 0.6044, 0.6519], ["O", "1a", 0.337, 0.0942, 0.6466], ["O", "1a", 0.3486, 0.8177, 0.1713], ["O", "1a", 0.3518, 0.3259, 0.167], ["O", "1a", 0.6079, 0.2731, 0.664], ["O", "1a", 0.6095, 0.7772, 0.6646], ["O", "1a", 0.6412, 0.6326, 0.4127], ["O", "1a", 0.6477, 0.1322, 0.4124], ["O", "1a", 0.7353, 0.3997, 0.8715], ["O", "1a", 0.739, 0.9012, 0.8678], ["O", "1a", 0.9149, 0.6748, 0.172], ["O", "1a", 0.9155, 0.1752, 0.1709], ["O", "1a", 0.9628, 0.4559, 0.6221], ["O", "1a", 0.9719, 0.955, 0.6195]], "relaxed_in": "r²SCAN+U (U = 1 eV on V)", "starting_structure": "a calculated one from the Materials Project"}, "ground_state": {"method": "r²SCAN+U", "program": "dft", "energy_above_hull_meV_per_atom": 13, "magnetic_order": "antiferromagnetic", "kind_of_order_is_decided_in_this_method": false}, "notes_on_the_results": {"notes": ["No barrier is given for interstitial Ag in all three directions, since the search in the learned potential failed to reach the saddle of a hop that may decide the barrier. So DFT had no sound path to calculate. The search ran in the learned potential PET-OMat, in a supercell of 120 atoms that repeats every 10.9 Å, with the crystal's lattice held. The interstitial and its saddles were then relaxed again in a cell of 240 atoms (12.2 Å), whose energies are given. The potential has no notion of charge. In PET-OMat the perfect supercell is slightly unstable: relaxed from small random shifts, its atoms end up to 0.09 Å from their sites, and its energy falls by 0.7 meV per atom, or 0.09 eV in all. The hops are those of the distorted supercell, with one of each kind standing for the rest. The interstitial can rest in several forms. Form A is a pair of Ag atoms 5.60 Å apart that share one Ag1 site. Form B, which is 0.09 eV higher, is a pair of Ag atoms 5.70 Å apart that share one Ag2 site. Form C, which is 0.13 eV higher, is at (0.56, 0.10, 0.04), with 4 O at 2.24 to 2.46 Å, 2 more O at 2.62 to 2.81 Å and 1 Ag at 2.90 Å. Form D, which is 0.15 eV higher, is a pair of Ag atoms 5.63 Å apart that share one Ag2 site. Form E, which is 0.17 eV higher, is at (0.57, 0.60, 0.04), with 5 O at 2.30 to 2.53 Å, 1 more O at 2.71 Å and 1 Ag at 2.90 Å. Form G, which is 2.32 eV higher, is at (0.66, 0.85, 0.51), with 5 O at 2.23 to 2.56 Å, 2 more O at 2.63 to 2.72 Å and 7 V at 2.74 to 3.20 Å. Form F is 2.39 eV higher, H is 2.44 eV higher and I is 2.79 eV higher. Energies are counted from the interstitial's lowest form. The interstitial's lowest hops are one from form B to form C, of 2.22 Å, with its saddle at 0.15 eV; one from form A to form C, of 2.14 Å, at 0.17 eV; one from form A to form B, in which the interstitial only turns in place, 2 atoms moving by 2.22 and 2.14 Å, at 0.20 eV; one from form D to form E, of 2.12 Å, at 0.21 eV; one from form A to form B, in which 2 atoms move, but not in step, by 3.72 and 2.22 Å, at 0.31 eV. Of 120 candidate hops, 74 were followed to a saddle. The search dropped 11 of the 120 beforehand, for lying over about 5 eV halfway or for sliding to another resting place. As the potential relaxes them, without DFT, the hops that it followed to a saddle cross the crystal in all three directions at 3.39 eV, which is at best an upper limit. That figure doesn't count as a value. Halfway along, and roughly relaxed by the potential in the smaller cell, 3 hops whose saddles weren't reached lie at 0.33 eV (though its saddle is probably over 2.82), 0.70 eV (though its saddle is probably over 2.59) and 2.87 eV. The search broke down there, so that is no result. One of their bands had its highest image at 5.43 eV when given up, which is no result either. Every barrier, place, length and energy here, but the perfect crystal's, comes from structures that the learned potential relaxed and DFT didn't. Fixed settings of the search for hops, unless a run says otherwise: BFGS relaxes the defect's forms to 0.015 eV/Å or for 150 steps, whichever comes first. Each hop is first relaxed halfway along, in up to 5 of the roomiest ways past the atoms in between. Only hops that may bear on a barrier, and a few more, get a band, by one of those ways. Another way gets one only if its middle lies below that band's top, so a lower way can be missed. A band starts with 5 to 9 images between its ends, and has springs of 1 eV/Å² and the improved tangent. FIRE moves it to 0.3 eV/Å or for 25 steps, and then, with its top image climbing and looser limits for the others, to 0.04 eV/Å or for 80 steps. A band that passes a resting place is split there. A top image that hasn't settled is then moved on its own, by BFGS. A hop is given up if its ends relax to other places, if over 0.12 eV/Å is left on its top image, or if an atom jumps over 2.2 Å between images. In a larger cell BFGS relaxes each form and saddle to 0.01 eV/Å or for 110 steps, with a saddle kept from moving along its unstable mode, or along its band if none is found. It counts as lost there if its fastest atom's distance to one of its 4 nearest neighbours changes by over 0.3 Å. Any band still running 120 minutes into the search is stopped, and so is any relaxation at 180 minutes. Fixed settings of the denser bands in PET-OMat: up to 12 hops that still have no saddle, and may decide the easiest path or the barrier that was asked for, get such bands from two starts, and keep the lower. Those have 7 to 35 images between their ends, whatever number the run has set, and springs of 5 eV/Å². FIRE moves them whole for up to 250 steps, and only then do their top images climb, by BFGS. They are given up 220 minutes into the search, and in this potential the search's other two limits on time are 180 minutes longer than usual. In the supercell the potential has 0.36 eV for the saddle that limits its own easiest path, and on the same structures, with no atom moved, a second potential, MACE-MPA-0, has 0.33 eV.", "The remaining notes are on the crystal's structure and ground state.", "The crystal's relaxation began in space group Cm with 15 atoms in the primitive cell, and didn't keep that symmetry.", "The magnetic order is undecided, since the lowest states are too close to rank with confidence.", "Against the structure on which the magnetic orders were first compared, the lowest one's relaxation strains the crystal by up to 1.5% and shifts atoms by up to 0.12 Å."]}, "run_times": {"this_calculation": ["The learned potential PET-OMat, relaxations and nudged elastic bands for an interstitial's hops, then single points of the smaller cell in MACE-MPA-0 (121 atoms, at least 74 paths, minima and saddles relaxed again with 241 atoms): 4.8 h on 16 vCPUs (Intel Xeon)."]}}